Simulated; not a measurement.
{"formula": "ZrV6Ga6", "space_group": "Immm", "property": "plasma frequency and Fermi velocity", "method": {"name": "r²SCAN", "program": "The DFT code and BoltzTraP2 26.3.1", "known_error": "In our tests on 28 metals, its plasma frequencies missed the measured ones by 13% in the median and were mostly too high, most of all in the magnets Fe and FeSn, at 1.7 and 2.6 times the measured."}, "notes": ["BoltzTraP2 interpolated the bands from 439 irreducible k-points. The sums over the Fermi surface are at 300 K, without spin–orbit coupling. The plasma frequency is Drude's, unscreened. All electrons are taken to have one mean free path λ, which isn't calculated. Correlations that make electrons heavier are left out.", "These are the figures of the magnetic order that is given, and can change much with that order.", "The remaining notes are on the crystal's structure and ground state.", "A non-collinear magnetic order, of which none was calculated, may be lower."], "caution": "The crystal's structure or ground state is in some doubt; see the notes after the results.", "structure": {"cell": {"a": 5.168, "b": 8.834, "c": 8.884}, "sites": [["Zr", "2a", 0, 0, 0], ["V", "4j", 0.5, 0, 0.2428], ["V", "8k", 0.25, 0.25, 0.25], ["Ga", "4g", 0, 0.3377, 0], ["Ga", "4h", 0, 0.3271, 0.5], ["Ga", "4i", 0, 0, 0.3148]], "relaxed_in": "r²SCAN", "starting_structure": "a calculated one from the Alexandria database"}, "values": {"plasma_frequency_eV": 2.63, "rms_fermi_velocity_1e5_m_per_s": 2.81, "resistivity_times_mean_free_path_1e-16_ohm_m2": 21.5, "lowest_plasma_frequency_eV": 2.16, "highest_plasma_frequency_eV": 3.04, "resistivity_times_mean_free_path_along_best_axis_1e-16_ohm_m2": 16.2, "resistivity_times_mean_free_path_along_worst_axis_1e-16_ohm_m2": 30.2, "spin_polarisation_of_current_percent": -4}, "ground_state": {"method": "r²SCAN", "program": "dft", "energy_above_hull_meV_per_atom": 96, "magnetic_order": "ferrimagnetic", "kind_of_order_is_decided_in_this_method": false}, "notes_on_the_results": {"notes": ["The plasma frequency is 3.04 eV along a, 2.63 along b and 2.16 along c, with a root mean square of 2.63.", "The resistivity times λ is 16.2 × 10⁻¹⁶ Ω m² along a, 22.4 along b and 30.2 along c, with a harmonic mean of 21.5.", "The mean plasma frequency is 1.82 eV for the majority spin and 1.90 eV for the minority spin, which add in squares. In these sums the two spins have 0.23 and 0.30 states per eV and atom, with root-mean-square velocities of 2.96 and 2.69 × 10⁵ m/s. With one relaxation time, the current's spin polarisation is 4%, in favour of the minority spin.", "The remaining notes are on the crystal's structure and ground state.", "The magnetic order is undecided, since the lowest states are too close to rank with confidence. Only some starts reach its moments, and DFT often gives such a metal moments that the real one lacks, so this one's may not be real."]}, "run_times": {"this_property": ["r²SCAN single point with band energies, 5 runs (13 atoms, 500 k-points, spin-polarised): from 23 s (bands at 71 k-points) to 63 s (bands at 320 k-points) on 16 vCPUs, summing to 3.5 min.", "BoltzTraP2, band interpolation and Boltzmann transport, 3 runs (13 atoms): from 5 s (17 bands, 71 irreducible k-points) to 6 s (16 bands, 439 irreducible k-points) on 4 vCPUs (AMD EPYC), summing to 17 s.", "Together these used 58 vCPU-minutes."]}}